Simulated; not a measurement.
{"formula": "CaBiOsO6", "space_group": "P-31c", "property": "plasma frequency and Fermi velocity", "method": {"name": "r²SCAN", "program": "The DFT code and BoltzTraP2 26.3.1", "known_error": "In our tests on 28 metals, its plasma frequencies missed the measured ones by 13% in the median and were mostly too high, most of all in the magnets Fe and FeSn, at 1.7 and 2.6 times the measured."}, "notes": ["BoltzTraP2 interpolated the bands from 666 irreducible k-points. The sums over the Fermi surface are at 300 K, without spin–orbit coupling. The plasma frequency is Drude's, unscreened. All electrons are taken to have one mean free path λ, which isn't calculated. Correlations that make electrons heavier are left out.", "These are the figures of the magnetic order that is given, and can change much with that order.", "The remaining notes are on the crystal's structure and ground state.", "Without a U, r²SCAN can turn an insulating oxide or halide with moments into a metal.", "The magnetic orders were compared without spin–orbit coupling, which is strong on Os, and can change which is lowest.", "r²SCAN can give a metal moments that are too large, or that the real one lacks, and can choose the wrong order."], "values": {"plasma_frequency_eV": 1.34, "rms_fermi_velocity_1e5_m_per_s": 1.56, "resistivity_times_mean_free_path_1e-16_ohm_m2": 47.5, "lowest_plasma_frequency_eV": 0.73, "highest_plasma_frequency_eV": 1.56, "resistivity_times_mean_free_path_along_best_axis_1e-16_ohm_m2": 36.9, "resistivity_times_mean_free_path_along_worst_axis_1e-16_ohm_m2": 112, "spin_polarisation_of_current_percent": 100}, "structure": {"cell": {"a": 5.552, "c": 9.376}, "sites": [["Ca", "2b", 0, 0, 0], ["Bi", "2c", "1/3", "2/3", 0.25], ["Os", "2d", "2/3", "1/3", 0.25], ["O", "12i", 0.0493, 0.3828, 0.637]], "relaxed_in": "r²SCAN", "starting_structure": "a calculated one from the Alexandria database"}, "ground_state": {"method": "r²SCAN", "program": "dft", "energy_above_hull_meV_per_atom": 15, "magnetic_order": "ferromagnetic"}, "notes_on_the_results": {"notes": ["The plasma frequency is 1.56 eV in the ab plane and 0.73 along c, with a root mean square of 1.34.", "The resistivity times λ is 36.9 × 10⁻¹⁶ Ω m² in the ab plane and 112 along c, with a harmonic mean of 47.5.", "The mean plasma frequency is 1.34 eV for the majority spin and 0.00 eV for the minority spin, which add in squares. In these sums the two spins have 0.39 and 0.00 states per eV and atom. With one relaxation time, the current's spin polarisation is 100%, in favour of the majority spin."]}, "run_times": {"this_property": ["r²SCAN single point with band energies, 5 runs (18 atoms, 360 k-points, spin-polarised): from 38 s to 1.7 min (both of those: bands at 320 k-points) on 16 vCPUs, summing to 5.3 min.", "BoltzTraP2, band interpolation and Boltzmann transport, 3 runs (18 atoms, 6 bands): from 3 s (102 irreducible k-points) to 6 s (666 irreducible k-points) on 4 vCPUs (AMD EPYC), summing to 13 s.", "Together these used 85 vCPU-minutes."]}}